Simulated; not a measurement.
{"material": "amorphous SiO₂/largely crystalline HfO₂ with an oxide layer of 75% V and 25% Zr", "family": "dipole layers between amorphous silica and largely crystalline hafnia", "design": {"dopant": "Zr", "codopant": "V", "share": 75}, "added_cations_1e14_per_cm2": {"V": 5.44, "Zr": 1.81}, "method": "Learned potentials made this structure. NEP89 quenched the two films, and PET-MAD relaxed them, and then, with every mass set to 25 u, melted the middle of the stack at 5000 K, held it at 3200 K for 4.5 ps, cooled it to 1400 K in 9 ps and then to 100 K, and relaxed it. r²SCAN at 500 eV (PAW, Γ point, dipole correction) then relaxed it for up to 12 steps, towards 0.12 eV/Å. Atoms tagged 0 stayed where the potentials put them, and those tagged 2 moved as one body. The undoped stacks' and crystalline oxides' values were calculated beforehand in the DFT code, with the same PAW files. A threshold shift is the vacuum step of a blank, which is the same stack with a layer of HfO₂, less this stack's.", "check_against_measurements": "This method missed its check: for six elements, differences between mean shifts were 0.32 V off, where 0.25 was allowed and predicting no change gives 0.44. That supports a large change's direction, and not its size. The other quantities are unchecked. No measured shift was compared for V. No measured shift was compared for Zr.", "limits": "There is no silicon channel, gate metal or fixed charge, and the layer was put at the interface by hand. The potentials have no explicit long-range electrostatics. PET-MAD's energies favour large dipoles more than r²SCAN's do, so it probably exaggerates differences between layers. The slab's free faces can set its gap. The melt's height is fixed by an assumed volume for each oxide, which the added thickness mostly repeats.", "note": "This is one small glass. Its step scatters from glass to glass by 0.6 to 1.2 V, depending on the layer, so only the mean of many is a prediction. A state's shares are as the DFT code divides it among the atoms, and another division would give other shares.", "zero_of_the_shifts": "The blank only adds HfO₂ to HfO₂, which should shift nothing, yet its vacuum step lies 0.26 ± 0.05 V from that of the stack with no layer, for an unknown cause. So the zero of these shifts is unsure by about that much, and those from the blank were mostly more negative than the measured ones. This layer's mean shift is negative from the blank and positive from the stack with no layer, so the calculation doesn't show which way it moves a threshold.", "threshold_shift_of_all_cells_V": {"mean": -0.141, "standard_error": 0.065, "cells": 125, "mean_from_the_stack_with_no_layer": 0.126}, "r2SCAN": {"vacuum_step_hafnia_less_silica_eV": -1.685, "slab_gap_eV": 2.144, "highest_filled_state_shares": {"Si": 0.0, "O": 0.95, "Hf": 0.05, "V": 0.0, "Zr": 0.0}, "lowest_empty_state_shares": {"Si": 0.0, "O": 0.23, "Hf": 0.01, "V": 0.75, "Zr": 0.01}, "threshold_shift_V": 0.292, "largest_force_left_eV_per_angstrom": 0.074, "dopants": {"V": {"effective_coordination_number": 4.01, "oxygen_bond_angstrom": 1.741, "share_of_its_oxygens_on_Si": 0.05, "share_of_its_oxygens_on_Hf": 0.38}, "Zr": {"effective_coordination_number": 5.95, "oxygen_bond_angstrom": 2.116, "share_of_its_oxygens_on_Si": 0.08, "share_of_its_oxygens_on_Hf": 0.42}}, "Si_O_Si_bridges": 47, "oxygens_on_one_Si": 2, "O_O_bonds": 0}, "structure_from_the_learned_potentials": {"cell_angstrom": [10.5, 10.5, 30.0], "elements": "Si O O O O O O O O O Si Si O Si O O O O O Si O O Si Si Si O O Si O O O O O Si Si Si Si O O O Si O Si O O Si O Si O O O O O O O Si Si O O Si O Si Si O O Si O O O O O Si Hf Hf O Hf Hf O O O Hf O Hf O O O O O O O O O O O Hf Hf O O O O O O O O O O O Hf O O O Hf O Hf Hf O Hf O O Hf O Hf Hf O O Hf O O Hf O O Hf Hf O Hf O O O Hf O Hf O O Hf O O V O O V O Zr V O O O O V O O O O O O O Zr O V V O O", "tags": "010010000000111110100001100110100011110101010110101010110010011000011110111212122212222222211122112221121221121212111212122211122111212111121221111111111111111111111111111", "positions_angstrom": [[1.001, 0.464, 6.35], [0.404, 8.94, 10.196], [0.733, 9.462, 5.723], [10.414, 1.648, 6.008], [2.315, 9.409, 11.934], [9.079, 9.995, 8.687], [3.467, 5.588, 7.562], [7.79, 6.24, 5.362], [2.524, 7.428, 5.736], [0.857, 7.606, 7.674], [3.625, 1.691, 6.813], [9.263, 5.832, 5.944], [5.877, 2.498, 12.372], [3.931, 9.589, 11.66], [5.291, 6.646, 19.083], [7.86, 3.972, 12.33], [7.07, 6.561, 11.764], [1.061, 4.887, 7.911], [9.311, 1.051, 14.834], [0.24, 6.236, 8.304], [2.949, 3.075, 7.3], [9.174, 3.035, 8.041], [0.988, 7.881, 6.072], [8.08, 5.315, 11.452], [2.286, 3.993, 11.181], [4.939, 6.402, 5.413], [7.831, 2.153, 5.983], [8.957, 0.216, 13.509], [0.286, 6.299, 9.883], [4.55, 7.909, 7.494], [4.768, 1.83, 10.19], [6.599, 3.22, 8.041], [0.977, 0.293, 7.955], [2.572, 4.368, 8.174], [7.424, 2.485, 11.866], [0.112, 10.263, 9.232], [0.419, 5.407, 11.217], [7.28, 8.977, 10.546], [10.41, 6.859, 5.352], [5.029, 8.412, 12.051], [3.802, 6.824, 6.528], [7.706, 2.344, 10.263], [9.294, 2.764, 6.418], [8.038, 4.823, 9.859], [5.089, 1.95, 6.146], [6.242, 7.803, 11.095], [2.959, 4.134, 9.715], [7.906, 3.385, 9.018], [8.202, 1.225, 12.5], [3.947, 0.714, 8.047], [4.232, 0.497, 12.42], [9.305, 6.053, 7.568], [0.552, 0.733, 10.527], [6.349, 5.993, 7.523], [2.991, 0.325, 16.917], [4.49, 1.963, 11.78], [7.565, 9.588, 9.017], [6.233, 4.165, 5.587], [1.956, 5.496, 11.848], [6.339, 5.727, 5.917], [6.504, 0.295, 8.792], [4.944, 0.519, 9.263], [0.798, 9.885, 11.499], [2.498, 0.951, 5.902], [7.126, 8.416, 7.998], [6.422, 2.822, 6.454], [9.533, 4.225, 5.692], [9.556, 5.792, 11.96], [5.57, 7.141, 9.779], [0.653, 3.774, 10.94], [4.292, 9.779, 10.082], [5.906, 7.376, 8.229], [1.862, 2.845, 20.553], [8.826, 2.787, 20.456], [3.304, 2.924, 16.741], [8.822, 7.042, 24.22], [5.331, 8.066, 20.526], [1.818, 8.296, 22.635], [3.606, 9.45, 20.939], [1.822, 0.321, 22.83], [3.571, 9.708, 23.119], [5.321, 8.296, 22.637], [7.012, 5.443, 19.296], [0.074, 5.892, 24.643], [3.571, 3.085, 24.59], [8.821, 5.569, 22.834], [0.071, 8.332, 24.592], [5.32, 3.045, 22.634], [7.067, 3.084, 24.589], [7.07, 8.334, 24.595], [3.572, 0.645, 24.644], [8.869, 9.445, 19.039], [3.595, 4.167, 20.987], [8.847, 4.206, 19.068], [3.571, 4.457, 23.119], [0.071, 9.706, 23.122], [1.83, 4.201, 19.116], [1.836, 6.695, 19.079], [0.072, 3.083, 24.588], [7.07, 0.644, 24.648], [1.822, 3.046, 22.634], [7.084, 9.446, 20.887], [0.084, 4.154, 20.994], [3.572, 5.894, 24.646], [3.569, 6.947, 20.865], [8.82, 8.296, 22.637], [5.323, 0.32, 22.83], [0.045, 0.145, 19.231], [6.956, 5.706, 17.204], [5.32, 5.571, 22.83], [7.412, 5.81, 14.74], [7.071, 9.707, 23.124], [0.116, 1.651, 20.6], [1.823, 7.041, 24.217], [5.336, 2.787, 20.468], [8.884, 1.446, 18.731], [7.108, 0.106, 19.086], [8.82, 0.32, 22.834], [8.828, 8.008, 16.089], [5.322, 1.792, 24.217], [5.324, 4.14, 19.011], [8.821, 1.792, 24.219], [5.321, 7.042, 24.22], [7.07, 5.895, 24.644], [3.631, 1.613, 20.64], [3.614, 0.131, 19.208], [7.24, 2.413, 17.014], [0.072, 0.644, 24.644], [1.822, 1.793, 24.217], [0.014, 6.898, 20.775], [0.06, 9.416, 20.979], [1.82, 8.084, 20.541], [7.07, 4.458, 23.119], [1.832, 9.532, 19.089], [0.072, 4.457, 23.118], [7.052, 1.618, 20.488], [7.058, 4.135, 20.963], [2.183, 4.596, 15.017], [8.841, 8.039, 20.497], [1.824, 5.571, 22.827], [0.146, 5.46, 19.346], [3.567, 8.335, 24.589], [8.82, 3.046, 22.635], [3.553, 5.532, 19.38], [5.417, 4.046, 16.019], [7.151, 6.897, 20.715], [6.06, 6.018, 15.617], [0.357, 5.519, 17.177], [8.895, 6.646, 18.7], [3.658, 4.582, 15.969], [5.243, 1.476, 18.576], [9.283, 1.945, 16.576], [1.986, 1.612, 17.065], [3.479, 5.586, 17.244], [6.148, 7.876, 15.761], [9.204, 3.927, 16.176], [3.216, 2.969, 12.026], [5.565, 2.376, 16.877], [10.227, 5.591, 14.748], [7.379, 10.143, 16.909], [0.795, 2.693, 16.039], [4.544, 5.839, 14.819], [1.995, 1.603, 18.825], [7.883, 9.581, 14.064], [10.258, 10.006, 12.761], [8.856, 6.012, 16.547], [5.304, 1.302, 15.758], [7.497, 8.978, 15.695], [0.539, 4.557, 15.729], [5.327, 9.469, 19.003], [0.337, 0.642, 17.228]]}, "structure_after_r2SCAN": {"cell_angstrom": [10.5, 10.5, 30.0], "elements": "Si O O O O O O O O O Si Si O Si O O O O O Si O O Si Si Si O O Si O O O O O Si Si Si Si O O O Si O Si O O Si O Si O O O O O O O Si Si O O Si O Si Si O O Si O O O O O Si Hf Hf O Hf Hf O O O Hf O Hf O O O O O O O O O O O Hf Hf O O O O O O O O O O O Hf O O O Hf O Hf Hf O Hf O O Hf O Hf Hf O O Hf O O Hf O O Hf Hf O Hf O O O Hf O Hf O O Hf O O V O O V O Zr V O O O O V O O O O O O O Zr O V V O O", "tags": "010010000000111110100001100110100011110101010110101010110010011000011110111212122212222222211122112221121221121212111212122211122111212111121221111111111111111111111111111", "positions_angstrom": [[1.001, 0.464, 6.35], [0.442, 8.902, 10.127], [0.733, 9.462, 5.723], [10.414, 1.648, 6.008], [2.425, 9.288, 11.827], [9.079, 9.995, 8.687], [3.467, 5.588, 7.562], [7.79, 6.24, 5.362], [2.524, 7.428, 5.736], [0.857, 7.606, 7.674], [3.625, 1.691, 6.813], [9.263, 5.832, 5.944], [6.008, 2.322, 12.406], [4.025, 9.553, 11.638], [6.475, 6.62, 18.86], [7.848, 3.987, 12.332], [7.174, 6.577, 11.756], [1.061, 4.887, 7.911], [9.988, 1.099, 14.727], [0.24, 6.236, 8.304], [2.949, 3.075, 7.3], [9.174, 3.035, 8.041], [0.988, 7.881, 6.072], [8.144, 5.304, 11.446], [2.401, 4.007, 11.184], [4.939, 6.402, 5.413], [7.831, 2.153, 5.983], [9.336, 0.323, 13.475], [0.304, 6.266, 9.886], [4.55, 7.909, 7.494], [4.811, 1.827, 10.194], [6.599, 3.22, 8.041], [0.977, 0.293, 7.955], [2.572, 4.368, 8.174], [7.541, 2.467, 11.886], [0.12, 10.245, 9.21], [0.499, 5.375, 11.216], [7.33, 8.985, 10.544], [10.41, 6.859, 5.352], [5.133, 8.412, 12.063], [3.802, 6.824, 6.528], [7.761, 2.332, 10.272], [9.294, 2.764, 6.418], [8.07, 4.814, 9.859], [5.089, 1.95, 6.146], [6.321, 7.796, 11.091], [3.018, 4.128, 9.698], [7.906, 3.385, 9.018], [8.486, 1.344, 12.56], [3.947, 0.714, 8.047], [4.213, 0.482, 12.399], [9.305, 6.053, 7.568], [0.668, 0.694, 10.476], [6.349, 5.993, 7.523], [4.102, 0.298, 16.643], [4.578, 1.938, 11.787], [7.565, 9.588, 9.017], [6.233, 4.165, 5.587], [2.051, 5.521, 11.803], [6.339, 5.727, 5.917], [6.504, 0.295, 8.792], [4.959, 0.527, 9.25], [0.947, 9.826, 11.397], [2.498, 0.951, 5.902], [7.126, 8.416, 7.998], [6.422, 2.822, 6.454], [9.533, 4.225, 5.692], [9.634, 5.717, 11.973], [5.618, 7.137, 9.79], [0.768, 3.74, 10.992], [4.383, 9.758, 10.069], [5.906, 7.376, 8.229], [3.03, 2.82, 20.338], [9.998, 2.77, 20.248], [4.446, 2.879, 16.503], [10.011, 6.987, 24.01], [6.508, 8.02, 20.321], [3.007, 8.241, 22.426], [4.764, 9.411, 20.736], [3.011, 0.266, 22.62], [4.76, 9.653, 22.909], [6.51, 8.241, 22.428], [8.186, 5.408, 19.082], [1.263, 5.837, 24.433], [4.76, 3.03, 24.381], [10.01, 5.514, 22.624], [1.26, 8.277, 24.382], [6.508, 2.99, 22.424], [8.256, 3.029, 24.38], [8.26, 8.279, 24.385], [4.761, 0.59, 24.434], [10.04, 9.425, 18.84], [4.774, 4.134, 20.769], [10.05, 4.175, 18.845], [4.76, 4.402, 22.909], [1.26, 9.652, 22.912], [3.002, 4.181, 18.899], [3.015, 6.682, 18.868], [1.261, 3.029, 24.378], [8.259, 0.59, 24.439], [3.011, 2.992, 22.424], [8.272, 9.404, 20.701], [1.266, 4.126, 20.778], [4.761, 5.839, 24.436], [4.752, 6.909, 20.648], [10.009, 8.241, 22.428], [6.512, 0.266, 22.62], [1.208, 0.12, 19.013], [8.144, 5.6, 17.004], [6.509, 5.516, 22.621], [8.479, 5.872, 14.533], [8.26, 9.652, 22.914], [1.295, 1.626, 20.374], [3.012, 6.986, 24.008], [6.492, 2.759, 20.264], [10.035, 1.423, 18.542], [8.269, 0.074, 18.941], [10.009, 0.265, 22.625], [9.77, 8.041, 15.826], [6.511, 1.737, 24.008], [6.486, 4.111, 18.797], [10.01, 1.737, 24.009], [6.51, 6.987, 24.01], [8.258, 5.84, 24.434], [4.78, 1.577, 20.457], [4.773, 0.11, 19.023], [8.372, 2.465, 16.923], [1.261, 0.59, 24.435], [3.011, 1.739, 24.007], [1.192, 6.868, 20.563], [1.242, 9.388, 20.761], [3.0, 8.061, 20.328], [8.259, 4.403, 22.909], [3.001, 9.525, 18.881], [1.261, 4.402, 22.908], [8.214, 1.606, 20.305], [8.242, 4.107, 20.741], [3.276, 4.574, 14.81], [10.019, 8.006, 20.291], [3.013, 5.517, 22.618], [1.329, 5.441, 19.131], [4.756, 8.28, 24.379], [10.009, 2.991, 22.426], [4.732, 5.506, 19.159], [6.539, 4.011, 15.815], [8.332, 6.865, 20.501], [7.15, 5.906, 15.453], [1.491, 5.525, 16.962], [10.059, 6.642, 18.484], [4.749, 4.536, 15.743], [6.367, 1.465, 18.405], [10.382, 1.999, 16.411], [3.11, 1.574, 16.828], [4.607, 5.546, 17.022], [7.062, 7.751, 15.814], [10.317, 3.98, 15.921], [3.366, 3.021, 12.04], [6.703, 2.364, 16.722], [11.347, 5.656, 14.536], [8.328, 10.07, 16.873], [1.882, 2.696, 15.84], [5.668, 5.739, 14.579], [3.175, 1.598, 18.588], [8.319, 9.671, 14.076], [10.492, 9.984, 12.69], [9.991, 6.081, 16.337], [6.498, 1.278, 15.6], [8.319, 8.919, 15.654], [1.616, 4.569, 15.506], [6.48, 9.457, 18.851], [1.462, 0.64, 17.001]]}, "run_times": ["melt and quench of 2 cells with the learned potential PET-MAD, 64 runs (171 atoms): 2,370 to 6,006 s each on 4 vCPUs (AMD EPYC, Intel Xeon).", "r²SCAN relaxation, 128 runs (171 atoms): 114 to 1,258 s each on 16 vCPUs (AMD EPYC, Intel Xeon).", "HSE06 single point, 3 runs (171 atoms): 1,173 to 1,382 s each on 16 vCPUs (Intel Xeon)."]}